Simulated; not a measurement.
{"formula": "GaAlAs2", "space_group": "R3m", "property": "vacancy", "of": {"defect": "Al vacancy", "charge": 0}, "method": {"name": "r²SCAN supercell, relaxed in a fixed cell", "program": "dft", "known_error": "In 25 pure metals the vacancy's energy was 0.3 eV from the measured one on average and up to 1.1 eV off, and five vacancies other than O's in compounds with a gap were 0.2 to 1.1 eV too low; no alloy or metallic compound was checked, and of magnetic compounds only two oxides, whose O vacancies were 0.3 and 0.9 eV too high."}, "notes": ["It is in a supercell of 64 atoms that repeats every 11.3 Å.", "In the compound the chemical potential of Al is at most its element's, and wherever it is lower, the vacancy costs less by as much.", "Only the neutral defect was calculated, though in a crystal with a gap a charged one may cost less.", "The remaining notes are on the crystal's structure and ground state.", "The gap in r²SCAN is typically 20 to 30% too narrow, by our tests."], "caution": "Some of these results are doubtful; see the notes after them.", "structure": {"cell": {"a": 4.012, "c": 19.652}, "sites": [["Ga", "3a", 0, 0, 0], ["Al", "3a", 0, 0, 0.4995], ["As", "3a", 0, 0, 0.125], ["As", "3a", 0, 0, 0.6247]], "relaxed_in": "r²SCAN", "starting_structure": "a calculated one from the Materials Project"}, "values": {"formation_energy_with_its_atom_put_in_its_element_eV": 4.49, "the_same_with_no_atom_moved_eV": 4.69, "element_as": "fcc Al (space group Fm-3m)", "change_of_net_moment_muB": null}, "ground_state": {"method": "r²SCAN", "program": "dft", "energy_above_hull_meV_per_atom": 3, "magnetic_order": "none"}, "notes_on_the_results": {"notes": ["The energy with no atom moved is rough, since it adds the gain by relaxing as found on the relaxation's coarser k-points.", "Relaxing moves the nearest atoms: 4 As by 0.17 Å inwards.", "It has a moment of 1.86 μB. This cell's electrons don't divide between the spins in whole numbers, as a lone defect's would, so its moment is unsure. The crystal's gap in r²SCAN is 1.34 eV, and the vacancy leaves 3.0 empty states about 0.2 eV above the valence band.", "The final run's finer k-points raised the vacancy's energy by 0.26 eV, which is included. A learned potential (PET-OMat) gave DFT its first guess, and found no other low minimum by pushing the atoms around this vacancy. Two further starting structures for DFT had a new bond between two of the vacancy's anions. Those gave no clearly lower form."]}, "run_times": {"this_property": ["The learned potential PET-OMat, relaxations of a supercell with a vacancy (63 atoms, 1 defect position): 44 s on 16 vCPUs (AMD EPYC).", "r²SCAN relaxation in a fixed cell, 7 runs (4 k-points): from 17 s (63 atoms, 5 steps) to 46 s (63 atoms, spin-polarised, 4 steps) on 16 vCPUs (AMD EPYC), summing to 3.8 min.", "r²SCAN single point, 10 runs (63 atoms, spin-polarised): from 23 s (4 k-points) to 89 s (3×3×3 k-mesh) on 16 vCPUs (AMD EPYC), summing to 6.5 min.", "r²SCAN single point, 2 runs (4 atoms): 4 s (64 k-points) and 6 s (432 k-points) on 4 vCPUs (Intel Xeon 6975P-C).", "Together these used 2.9 vCPU-hours.", "Its runs, timed or not, include those on the perfect crystal, but not any shared ones behind its element's energy."]}}